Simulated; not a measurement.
{"formula": "Gd2O3", "space_group": "Ia-3", "property": "the gap in a hybrid made for molecules, with unscreened exchange at long range", "method": {"name": "a long-range corrected hybrid, starting from the crystal as relaxed in r²SCAN", "program": "dft", "settings": {"hybrid": "CAM-B3LYP"}, "run_in": "CAM-B3LYP", "as_run": ["The DFT code calculated the crystal as relaxed in r²SCAN, with no atom moved and in its magnetic order, in CAM-B3LYP, which has 19% exact exchange at short range and 65% at long range, with parameters fitted to molecules."], "in_general": "CAM-B3LYP (Yanai et al., 2004) and LC-ωPBE (Vydrov and Scuseria, 2006) lack a crystal's screening. Spin–orbit coupling and zero-point motion are left out. Allowing for those, in our tests CAM-B3LYP's gaps were 1 to 3 eV too wide in semiconductors and main-group oxides, and LC-ωPBE's 4 to 5, reaching 5 and 7 with partly filled d shells. CAM-B3LYP was within about 1 eV in alkali halides and alkaline-earth fluorides. The DFT code gives the levels and the moments. Our own scripts find the band edges, taking levels between the k-mesh's points from a like hybrid of shorter range."}, "notes": ["The DFT code calculated the crystal as relaxed in r²SCAN, with no atom moved and in its magnetic order, in CAM-B3LYP, which has 19% exact exchange at short range and 65% at long range, with parameters fitted to molecules."], "values": {"band_gap_by_CAM-B3LYP_in_eV": 8.23}, "structure": {"cell": {"a": 10.801}, "sites": [["Gd", "8a", 0, 0, 0], ["Gd", "24d", 0.2813, 0, 0.25], ["O", "48e", 0.0993, 0.1408, 0.6292]], "relaxed_in": "r²SCAN", "starting_structure": "a measured one from the Crystallography Open Database"}, "notes_on_the_results": {"notes": ["Band gap (CAM-B3LYP): 8.23 eV, indirect, from H to Γ. Both edges belong to the spin of the positive moments. The least direct gap within one spin is 8.27 eV, at Γ. r²SCAN's own gap is 3.91 eV, and its least direct gap within one spin is 3.95 eV.", "Moments in CAM-B3LYP: Gd1 6.87 (6.86 before), Gd2 6.86 (6.85 before) μB, with a net moment of 0.00 μB per formula unit."]}, "run_times": {"this_calculation": ["CAM-B3LYP single point (40 atoms, 2×2×2 k-mesh, spin-polarised): 10 min on 16 vCPUs (AMD EPYC).", "The DFT code, double-range-separated hybrid single point with band energies (40 atoms, 2×2×2 k-mesh, bands at 1 k-point, spin-polarised): 5.7 min on 32 vCPUs (AMD EPYC).", "Together these used 5.8 vCPU-hours."]}}